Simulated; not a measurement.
{"formula": "BaPd2As2", "space_group": "I4/mmm", "property": "sound speeds, the Debye temperature, and rough estimates of the thermal conductivity", "method": {"name": "Christoffel's equation for sound, starting from the crystal as relaxed in r²SCAN", "program": "dft", "in_general": "The elastic constants, from strained cells in the ground state's own method, give the speeds and the Debye temperature. Cahill's model gives the conductivity of a glass, and Slack's formula a rough one for the crystal, with no scattering calculated and the anharmonicity guessed from Poisson's ratio. In our test on 51 measured crystals, with r²SCAN's elastic constants, Slack's was typically off by a factor of 2.6, either way. The ground state's own program gives the stresses. Our own scripts fit the elastic constants to them, and apply the published formulas."}, "structure": {"cell": {"a": 4.5, "c": 10.506}, "sites": [["Ba", "2a", 0, 0, 0], ["Pd", "4d", 0, 0.5, 0.25], ["As", "4e", 0, 0, 0.37]], "relaxed_in": "r²SCAN", "starting_structure": "a calculated one from the Materials Project"}, "values": {"longitudinal_sound_speed_of_a_polycrystal_in_km/s": null, "shear_sound_speed_of_a_polycrystal_in_km/s": null, "Debye_mean_of_the_sound_speeds_in_km/s": null, "highest_sound_speed_in_any_direction_in_km/s": null, "lowest_sound_speed_in_any_direction_in_km/s": null, "acoustic_impedance_of_a_polycrystal_in_MRayl": null, "Debye_temperature_from_the_elastic_constants_in_K": null, "least_lattice_thermal_conductivity_at_300_K_by_Cahill's_model_in_W/(m_K)": null, "lattice_thermal_conductivity_at_300_K_by_Slack's_formula_in_W/(m_K)": null}, "notes_on_the_results": {"notes": ["Sound, from the elastic constants by the DFT code's r²SCAN: not settled. Two cells with opposite strains lie on average 1.31 meV per atom lower than they would if their stress were linear in the strain, so the stresses give no reliable elastic constants. That happens where a strain of that size tips the atoms towards another arrangement."]}, "run_times": {"this_calculation": ["r²SCAN relaxation in a fixed cell for the elastic constants, 5 runs (5 atoms, 15×15×15 k-mesh): from 16 s (1 step) to 5.2 min (9 steps) on 16 vCPUs (AMD EPYC), summing to 12 min.", "r²SCAN single point for the elastic constants (5 atoms, 15×15×15 k-mesh): 34 s on 4 vCPUs (AMD EPYC).", "Together these used 3.2 vCPU-hours."]}}